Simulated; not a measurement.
{"formula": "Ca2Rh4AgSb3", "space_group": "P-4m2", "property": "relaxed structure and formation energy", "method": {"name": "r²SCAN", "program": "dft", "known_error": "On compounds other than oxides and halides in our tests, it missed measured formation enthalpies by 0.06 eV per atom and volumes by 1.6% on average. Its competing phases and elements may have used any of our builds. Put on one zero, their energies agreed within 0.13 meV per atom in nine of ten, but about one magnetic run in fifty ended in another state."}, "notes": ["A learned potential took the relaxation's first steps, and DFT finished it. No distortion of lower symmetry was looked for, except any that an order of spins or orbitals brings, so the crystal may be unstable against one.", "The values with spin–orbit coupling rest on a further run, with no atom moved. All the others leave it out.", "The hull is built from a list of measured and predicted phases of these elements, in the same method. Most of those were relaxed by a learned potential and then loosely by DFT, which in a few left the potential's cell as it was.", "In our tests the cohesive energies of 22 transition metals missed by 0.4 eV per atom on average, and a compound carries its elements' errors in proportion.", "The states at the Fermi level are averaged over about 0.1 eV.", "A label such as Rh1 counts that element's sites, in the structure's order.", "The formation energy is relative to fcc Ca, fcc Rh, fcc Ag and rhombohedral Sb.", "Our list of phases has no other structure of this formula, so none was compared."], "values": {"formation_energy_eV_per_atom": -0.643, "energy_above_hull_meV_per_atom": 62, "cohesive_energy_eV_per_atom": 4.29, "band_gap_eV": 0.0, "states_at_fermi_level_per_eV_per_atom": 0.56, "unenhanced_sommerfeld_coefficient_mJ_per_K2_per_mol_of_atoms": 1.31, "density_g_per_cm3": 7.77, "volume_Å3_per_atom": 20.61, "magnetic_order": "none", "formation_energy_with_spin_orbit_eV_per_atom": -0.638, "band_gap_with_spin_orbit_eV": 0.0, "states_at_fermi_level_with_spin_orbit_per_eV_per_atom": 0.56, "dimensions_of_bonding": 3, "is_polar": false, "nearest_neighbours_Å": {"Rh–Sb": 2.52, "Rh–Ag": 2.66, "Ca–Rh": 3.24}, "neighbours": {"Ca": "8 Rh (4 at 3.24 and 4 at 3.60 Å), 6 Sb (4 at 3.36 and 2 at 3.43 Å) and 2 Ag at 3.43 Å", "Rh1 and Rh2": "4 Sb at 2.61 Å, 4 Rh at 3.05 Å and 4 Ca at 3.60 Å", "Rh3": "3 Sb (1 at 2.52 and 2 at 2.66 Å), 2 Ag at 2.66 Å and 4 Ca at 3.24 Å", "Ag": "4 Rh at 2.66 Å, 4 Sb at 3.05 Å and 4 Ca at 3.43 Å [distorted cuboctahedron]", "Sb1": "4 Rh at 2.66 Å, 4 Ag at 3.05 Å and 4 Ca at 3.43 Å [distorted cuboctahedron]", "Sb2": "5 Rh (1 at 2.52 and 4 at 2.61 Å) and 4 Ca at 3.36 Å"}, "lowest_mixture_of_other_formulas": [{"formula": "Ca4Rh7Sb6", "space_group": "Im-3m", "share_of_atoms": 0.85, "formation_energy_eV_per_atom": -0.829, "structure_is_from": "Alexandria"}, {"formula": "Ag", "share_of_atoms": 0.1}, {"formula": "Rh", "share_of_atoms": 0.05}], "energy_above_that_mixture_meV_per_atom": 62}, "structure": {"cell": {"a": 4.308, "c": 11.105}, "sites": [["Ca", "2g", 0, 0.5, 0.2601], ["Rh", "1a", 0, 0, 0], ["Rh", "1b", 0.5, 0.5, 0], ["Rh", "2g", 0, 0.5, 0.6404], ["Ag", "1c", 0.5, 0.5, 0.5], ["Sb", "1d", 0, 0, 0.5], ["Sb", "2g", 0, 0.5, 0.8672]], "relaxed_in": "r²SCAN", "before_relaxation": {"source": "a calculated one from the Alexandria database", "space_group": "P-4m2", "cell": {"a": 4.307, "c": 11.338}, "sites": [["Ca", "2g", 0, 0.5, 0.2618], ["Rh", "1a", 0, 0, 0], ["Rh", "1b", 0.5, 0.5, 0], ["Rh", "2g", 0, 0.5, 0.6438], ["Ag", "1c", 0.5, 0.5, 0.5], ["Sb", "1d", 0, 0, 0.5], ["Sb", "2g", 0, 0.5, 0.8677]]}}, "notes_on_the_results": {"notes": ["No lower state came from starting with parallel or opposed spins."]}, "run_times": {"relaxation_and_ground_state": ["The learned potential PET-MAD, first guess at the structure, which DFT may not use (10 atoms): 12 s on 4 vCPUs (AMD EPYC).", "r²SCAN single point, 11 runs: from 11 s (10 atoms, 144 k-points, light settings) to 54 s (20 atoms, 72 k-points, spin-polarised, light settings) on 4 vCPUs (AMD EPYC), summing to 4.4 min.", "r²SCAN single point (20 atoms, 72 k-points, spin-polarised, light settings): 20 s on 16 vCPUs (AMD EPYC).", "r²SCAN relaxation (10 atoms, 196 k-points, 5 steps): 11 s on 16 vCPUs (AMD EPYC).", "r²SCAN single point with band energies (10 atoms, 256 k-points, bands at 121 k-points): 16 s on 16 vCPUs (AMD EPYC).", "r²SCAN single point with density of states (10 atoms, 147 k-points, 1,176-point k-mesh for the density of states): 15 s on 16 vCPUs (AMD EPYC).", "r²SCAN+SOC single point with density of states (10 atoms, 147 k-points, 1,176-point k-mesh for the density of states): 44 s on 16 vCPUs (AMD EPYC).", "Together these used 47 vCPU-minutes."]}}